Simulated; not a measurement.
{"material": "amorphous SiO₂/largely crystalline HfO₂ with an oxide layer of 75% Pm and 25% Eu", "family": "dipole layers between amorphous silica and largely crystalline hafnia", "design": {"dopant": "Eu", "codopant": "Pm", "share": 75}, "added_cations_1e14_per_cm2": {"Eu": 1.81, "Pm": 5.44}, "method": "Learned potentials made this structure. NEP89 quenched the two films, and PET-MAD relaxed them, and then, with every mass set to 25 u, melted the middle of the stack at 5000 K, held it at 3200 K for 4.5 ps, cooled it to 1400 K in 9 ps and then to 100 K, and relaxed it. r²SCAN in VASP at 420 eV (PAW, Γ point, dipole correction) then relaxed it for up to 12 steps, towards 0.12 eV/Å. Atoms tagged 0 stayed where the potentials put them, and those tagged 2 moved as one body. A threshold shift is the vacuum step of a blank, which is the same stack with a layer of HfO₂, less this stack's. The learned potential is poor for open 4f shells, so it melted Y in place of Eu, and only the DFT relaxation tells the two apart. There Eu is trivalent, with its 4f electrons held in the core, so their levels are left out of the gap. The learned potential is poor for open 4f shells, so it melted La in place of Pm, and only the DFT relaxation tells the two apart. There Pm is trivalent, with its 4f electrons held in the core, so their levels are left out of the gap. Our DFT code has no PAW file of Eu, Gd or Yb with 4f in the core, so VASP calculated these cells. The undoped ones are our DFT code's.", "check_against_measurements": "This method missed its check: for six elements, differences between mean shifts were 0.32 V off, where 0.25 was allowed and predicting no change gives 0.44. That supports a large change's direction, and not its size. The other quantities are unchecked. No measured shift was compared for Eu. No measured shift was compared for Pm.", "limits": "There is no silicon channel, gate metal or fixed charge, and the layer was put at the interface by hand. The potentials have no explicit long-range electrostatics. PET-MAD's energies favour large dipoles more than r²SCAN's do, so it probably exaggerates differences between layers. The slab's free faces can set its gap. The melt's height is fixed by an assumed volume for each oxide, which the added thickness mostly repeats.", "note": "This is one small glass. Its step scatters from glass to glass by 0.6 to 1.2 V, depending on the layer, so only the mean of many is a prediction. A state's shares are of its weight inside VASP's PAW spheres, and another division would give other shares.", "caution": "Some of these results are doubtful; see the notes after them.", "zero_of_the_shifts": "The blank only adds HfO₂ to HfO₂, which should shift nothing, yet its vacuum step lies 0.26 ± 0.05 V from that of the stack with no layer, for an unknown cause. So the zero of these shifts is unsure by about that much, and those from the blank were mostly more negative than the measured ones.", "threshold_shift_of_all_cells_V": {"mean": -0.5, "standard_error": 0.063, "cells": 128, "mean_from_the_stack_with_no_layer": -0.236}, "r2SCAN": {"vacuum_step_hafnia_less_silica_eV": -0.663, "slab_gap_eV": 4.095, "highest_filled_state_shares": {"O": 0.89, "Si": 0.0, "Hf": 0.01, "Pm": 0.04, "Eu": 0.05}, "lowest_empty_state_shares": {"O": 0.14, "Si": 0.0, "Hf": 0.86, "Pm": 0.0, "Eu": 0.0}, "threshold_shift_V": -0.754, "largest_force_left_eV_per_angstrom": 0.135, "dopants": {"Eu": {"effective_coordination_number": 5.5, "oxygen_bond_angstrom": 2.337, "share_of_its_oxygens_on_Si": 0.55, "share_of_its_oxygens_on_Hf": 0.27}, "Pm": {"effective_coordination_number": 5.11, "oxygen_bond_angstrom": 2.351, "share_of_its_oxygens_on_Si": 0.59, "share_of_its_oxygens_on_Hf": 0.41}}, "Si_O_Si_bridges": 40, "oxygens_on_one_Si": 17, "O_O_bonds": 0}, "structure_from_the_learned_potentials": {"cell_angstrom": [10.5, 10.5, 30.0], "elements": "O O O O O O Si O O O O O Si Si O O Si O O Si O O Si Si O O O Si O Si Si O O O O O Si O O O Si O O Si Si Si O Si Si Si Si Si O O Si Si O O O O O Si O O Si O O O O O O O Hf O Hf Hf O Hf Hf Hf O Hf O O O O O O O Hf Hf O Hf Hf O O O O Hf O O O Hf O O O O Hf O O O O O Hf O O O Hf Hf Hf O Hf O O O Hf Hf O O O O O O O O O O Hf Hf O O O Hf O Pm O O O O O O Eu Pm O O Pm Eu O Pm O O O Pm Pm", "tags": "11011101000011110100001111110101011001101010001011111001111110011000000121112121222212212121211121221121211211122111211112222122112212222121112211111111111111111111", "positions_angstrom": [[8.962, 4.017, 11.38], [1.594, 1.496, 16.284], [5.738, 10.232, 6.583], [4.114, 8.957, 12.571], [0.377, 5.668, 12.0], [4.622, 0.419, 10.89], [6.43, 6.566, 7.811], [5.352, 4.102, 13.517], [1.25, 0.537, 7.696], [0.655, 1.933, 5.575], [3.642, 8.702, 7.021], [6.142, 5.999, 9.333], [5.017, 4.198, 11.902], [5.182, 6.889, 10.3], [10.06, 1.331, 9.388], [2.421, 9.774, 10.603], [0.728, 7.141, 8.212], [2.24, 1.714, 9.818], [9.621, 7.134, 5.665], [8.644, 1.46, 8.55], [10.139, 5.967, 7.969], [3.02, 0.403, 5.903], [0.544, 7.16, 11.41], [9.808, 4.575, 12.686], [6.481, 10.223, 12.502], [7.963, 1.64, 11.645], [9.811, 8.118, 11.792], [3.092, 7.643, 17.062], [0.461, 9.756, 5.47], [5.317, 9.62, 11.647], [0.999, 1.764, 8.732], [4.803, 5.862, 11.53], [2.16, 6.698, 7.56], [0.872, 7.242, 9.829], [6.3, 3.68, 11.104], [4.944, 6.432, 7.096], [1.363, 0.512, 6.079], [7.812, 2.62, 9.322], [8.607, 3.092, 16.272], [7.773, 0.113, 8.324], [3.326, 0.451, 9.894], [8.379, 9.39, 6.153], [7.72, 8.092, 13.388], [7.14, 9.61, 7.21], [4.124, 10.233, 6.96], [3.674, 7.267, 7.732], [3.586, 3.531, 11.725], [10.28, 2.947, 6.56], [9.234, 8.681, 13.225], [7.722, 0.699, 12.92], [2.531, 9.272, 12.173], [7.772, 3.034, 10.891], [10.194, 8.285, 14.434], [0.056, 8.493, 7.616], [9.87, 8.713, 6.164], [4.532, 3.245, 14.747], [0.248, 3.461, 13.425], [2.11, 10.35, 13.275], [7.53, 7.671, 15.959], [9.058, 10.291, 13.088], [8.835, 5.216, 13.766], [9.252, 5.818, 6.613], [8.962, 2.128, 7.098], [5.801, 8.313, 10.8], [6.647, 7.956, 14.584], [9.746, 4.379, 5.969], [3.961, 7.389, 9.327], [6.796, 8.162, 7.874], [7.65, 5.815, 7.018], [4.055, 0.388, 8.454], [0.745, 3.134, 7.876], [1.889, 7.761, 12.205], [5.178, 6.728, 23.0], [1.868, 6.477, 16.985], [5.136, 0.885, 19.02], [6.408, 8.894, 17.227], [5.177, 2.844, 24.473], [6.97, 3.226, 20.36], [3.427, 4.14, 24.103], [10.388, 8.424, 20.383], [1.678, 2.845, 24.475], [6.929, 9.392, 24.101], [10.428, 0.362, 22.715], [6.927, 2.891, 22.519], [2.501, 9.214, 17.122], [5.18, 8.097, 24.471], [5.177, 0.037, 24.525], [1.504, 9.549, 20.546], [3.425, 2.89, 22.518], [1.654, 5.797, 19.123], [3.428, 9.391, 24.101], [6.547, 9.787, 19.25], [6.925, 4.141, 24.103], [10.493, 3.046, 20.34], [5.247, 4.392, 20.598], [1.612, 6.97, 20.895], [3.428, 0.363, 22.711], [6.992, 1.903, 18.747], [8.675, 6.727, 23.001], [10.431, 8.141, 22.514], [8.687, 9.554, 20.654], [7.179, 7.325, 18.658], [10.428, 9.388, 24.102], [1.677, 1.841, 20.797], [3.429, 5.613, 22.714], [3.003, 7.424, 18.859], [5.263, 1.812, 20.868], [1.677, 6.727, 22.999], [8.637, 1.734, 20.844], [3.298, 7.866, 15.343], [10.156, 1.8, 18.728], [8.678, 8.096, 24.472], [8.677, 0.038, 24.53], [8.776, 5.672, 18.916], [5.168, 0.18, 17.077], [5.197, 7.238, 20.677], [10.428, 2.888, 22.521], [8.648, 0.434, 19.097], [7.1, 8.277, 20.46], [3.431, 3.301, 20.404], [9.128, 5.814, 16.949], [5.179, 1.478, 23.0], [3.429, 8.14, 22.516], [1.677, 5.286, 24.526], [5.177, 5.287, 24.528], [5.213, 5.901, 19.058], [1.677, 1.477, 23.002], [8.679, 2.846, 24.476], [0.119, 4.424, 18.652], [6.862, 4.767, 18.692], [8.674, 5.286, 24.529], [6.926, 5.613, 22.713], [10.415, 7.014, 18.931], [6.931, 8.141, 22.515], [1.677, 8.095, 24.47], [6.93, 0.365, 22.713], [1.678, 0.036, 24.528], [3.155, 8.478, 20.517], [10.426, 4.141, 24.105], [3.907, 10.003, 19.617], [1.684, 4.333, 20.592], [8.739, 4.245, 20.419], [8.679, 1.478, 23.004], [10.425, 5.613, 22.715], [1.73, 0.538, 18.487], [3.595, 2.149, 18.774], [7.345, 1.517, 14.207], [4.811, 7.334, 17.361], [5.575, 3.356, 15.965], [3.502, 4.87, 18.851], [3.106, 4.064, 14.74], [3.578, 10.192, 15.336], [10.131, 7.952, 16.629], [4.121, 1.712, 14.372], [5.793, 9.226, 15.153], [2.14, 2.298, 13.028], [7.04, 1.625, 16.261], [8.645, 6.944, 20.813], [3.517, 6.282, 13.858], [5.743, 6.658, 14.311], [10.173, 9.593, 18.606], [7.981, 10.238, 17.168], [0.29, 3.34, 16.364], [7.434, 5.034, 15.494]]}, "structure_after_r2SCAN": {"cell_angstrom": [10.5, 10.5, 30.0], "elements": "O O O O O O Si O O O O O Si Si O O Si O O Si O O Si Si O O O Si O Si Si O O O O O Si O O O Si O O Si Si Si O Si Si Si Si Si O O Si Si O O O O O Si O O Si O O O O O O O Hf O Hf Hf O Hf Hf Hf O Hf O O O O O O O Hf Hf O Hf Hf O O O O Hf O O O Hf O O O O Hf O O O O O Hf O O O Hf Hf Hf O Hf O O O Hf Hf O O O O O O O O O O Hf Hf O O O Hf O Pm O O O O O O Eu Pm O O Pm Eu O Pm O O O Pm Pm", "tags": "11011101000011110100001111110101011001101010001011111001111110011000000121112121222212212121211121221121211211122111211112222122112212222121112211111111111111111111", "positions_angstrom": [[8.942, 4.008, 11.356], [1.368, 1.42, 16.257], [5.738, 10.232, 6.583], [4.013, 8.958, 12.49], [0.325, 5.71, 11.987], [4.57, 0.438, 10.892], [6.43, 6.566, 7.811], [5.359, 4.181, 13.425], [1.25, 0.537, 7.696], [0.655, 1.933, 5.575], [3.642, 8.702, 7.021], [6.142, 5.999, 9.333], [4.999, 4.263, 11.832], [5.188, 6.918, 10.29], [10.059, 1.33, 9.385], [2.373, 9.78, 10.499], [0.728, 7.141, 8.212], [2.238, 1.746, 9.806], [9.621, 7.134, 5.665], [8.644, 1.46, 8.55], [10.139, 5.967, 7.969], [3.02, 0.403, 5.903], [0.475, 7.206, 11.406], [9.761, 4.598, 12.667], [6.411, 10.245, 12.497], [7.868, 1.612, 11.48], [9.729, 8.149, 11.777], [2.814, 7.786, 16.981], [0.461, 9.756, 5.47], [5.262, 9.635, 11.636], [0.999, 1.764, 8.732], [4.752, 5.925, 11.515], [2.16, 6.698, 7.56], [0.847, 7.262, 9.83], [6.293, 3.767, 11.031], [4.944, 6.432, 7.096], [1.363, 0.512, 6.079], [7.818, 2.676, 9.247], [8.274, 3.161, 16.189], [7.773, 0.113, 8.324], [3.305, 0.473, 9.872], [8.379, 9.39, 6.153], [7.661, 8.13, 13.375], [7.14, 9.61, 7.21], [4.124, 10.233, 6.96], [3.674, 7.267, 7.732], [3.605, 3.537, 11.582], [10.28, 2.947, 6.56], [9.164, 8.74, 13.207], [7.651, 0.755, 12.819], [2.452, 9.381, 12.095], [7.738, 3.067, 10.822], [10.111, 8.401, 14.442], [0.056, 8.493, 7.616], [9.87, 8.713, 6.164], [4.385, 3.562, 14.653], [0.212, 3.48, 13.375], [2.058, 10.584, 13.078], [7.402, 7.775, 15.958], [8.978, 10.345, 13.022], [8.765, 5.241, 13.727], [9.252, 5.818, 6.613], [8.962, 2.128, 7.098], [5.794, 8.344, 10.788], [6.575, 8.078, 14.559], [9.746, 4.379, 5.969], [3.961, 7.389, 9.327], [6.796, 8.162, 7.874], [7.65, 5.815, 7.018], [4.055, 0.388, 8.454], [0.745, 3.134, 7.876], [1.786, 7.875, 12.218], [4.857, 6.9, 22.854], [1.545, 6.658, 16.93], [4.81, 0.987, 18.914], [6.142, 9.008, 17.123], [4.856, 3.016, 24.327], [6.642, 3.374, 20.21], [3.106, 4.312, 23.957], [10.053, 8.533, 20.242], [1.357, 3.017, 24.33], [6.608, 9.564, 23.955], [10.107, 0.534, 22.569], [6.606, 3.063, 22.373], [2.131, 9.29, 17.235], [4.859, 8.269, 24.325], [4.856, 0.209, 24.379], [1.186, 9.626, 20.39], [3.104, 3.062, 22.372], [1.347, 5.884, 19.014], [3.107, 9.563, 23.955], [6.193, 9.906, 19.146], [6.604, 4.313, 23.957], [10.182, 3.176, 20.198], [4.902, 4.531, 20.472], [1.299, 7.099, 20.759], [3.107, 0.535, 22.565], [6.648, 2.03, 18.65], [8.354, 6.899, 22.855], [10.11, 8.313, 22.368], [8.368, 9.688, 20.494], [6.923, 7.464, 18.556], [10.107, 9.56, 23.956], [1.337, 1.952, 20.662], [3.108, 5.785, 22.568], [2.85, 7.387, 18.798], [4.928, 1.976, 20.73], [1.356, 6.899, 22.853], [8.343, 1.888, 20.691], [2.995, 8.092, 15.298], [9.891, 1.893, 18.567], [8.357, 8.268, 24.326], [8.356, 0.21, 24.384], [8.399, 5.824, 18.793], [4.818, 0.273, 16.989], [4.896, 7.364, 20.571], [10.107, 3.06, 22.375], [8.338, 0.558, 18.95], [6.785, 8.415, 20.333], [3.114, 3.404, 20.258], [8.876, 5.871, 16.869], [4.858, 1.65, 22.854], [3.108, 8.312, 22.37], [1.356, 5.458, 24.38], [4.856, 5.459, 24.382], [4.822, 6.014, 18.96], [1.356, 1.649, 22.857], [8.358, 3.018, 24.33], [-0.1, 4.462, 18.488], [6.515, 4.921, 18.609], [8.353, 5.459, 24.383], [6.605, 5.785, 22.567], [10.1, 7.073, 18.846], [6.61, 8.314, 22.369], [1.356, 8.267, 24.324], [6.609, 0.537, 22.567], [1.357, 0.208, 24.382], [2.852, 8.562, 20.382], [10.106, 4.313, 23.959], [3.574, 10.134, 19.567], [1.368, 4.454, 20.495], [8.442, 4.374, 20.231], [8.358, 1.65, 22.858], [10.104, 5.785, 22.569], [1.41, 0.592, 18.555], [3.228, 2.198, 18.664], [7.28, 1.677, 14.033], [4.543, 7.5, 17.24], [5.374, 3.712, 15.911], [3.172, 4.906, 18.718], [3.024, 4.453, 14.462], [2.98, 10.528, 15.435], [9.954, 7.958, 16.597], [3.906, 2.013, 14.415], [5.748, 9.376, 15.089], [2.145, 2.514, 12.916], [6.612, 1.709, 16.05], [8.33, 7.091, 20.708], [3.484, 6.621, 13.765], [5.64, 6.784, 14.296], [9.855, 9.673, 18.461], [7.648, 10.424, 17.101], [-0.112, 3.226, 16.459], [7.314, 5.135, 15.367]]}, "notes_on_the_results": {"known_limit": "Where our DFT code holds a lanthanide's 4f shell in the core, it uses pslibrary's PAW files with an added f projector. That projector was set by agreement with VASP, so a repeat in VASP isn't wholly independent. "}, "run_times": ["melt and quench of 2 cells with the learned potential PET-MAD, 64 runs (164 atoms): 1,916 to 7,999 s each on 4 vCPUs (AMD EPYC, Intel Xeon).", "r²SCAN relaxation in VASP, 128 runs (164 atoms): 861 to 7,116 s each on 16 vCPUs (AMD EPYC, Intel Xeon).", "HSE06 single point in VASP, 4 runs (164 atoms): 1,146 to 2,007 s each on 16 vCPUs (AMD EPYC)."]}